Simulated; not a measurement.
{"formula": "AgNbO3", "space_group": "R-3", "property": "refractive index and optical absorption", "method": {"name": "r²SCAN by independent particles, moved to HSE06's gap, without excitons, local fields, phonons or spin–orbit coupling", "program": "dft", "known_error": "In our tests on 54 crystals with direct gaps over 1.2 eV, it missed the refractive index measured below the gap by 3% on average, while Abbe numbers were about a quarter too high, and absorption near the edge was often only half the measured."}, "notes": ["The onsets share the error of HSE06's gap. In our tests on 25 oxides of early transition metals to which it gave 2 to 4 eV, HSE06 missed the measured gap, mostly an edge of absorption, by 0.4 eV on average, and was usually too wide.", "The remaining notes are on the crystal's structure and ground state.", "r²SCAN puts Cu's and Ag's filled d levels too high, so such a compound's gap is typically 0.8 to 1.5 eV too narrow, and can close."], "structure": {"cell": {"a": 5.358, "c": 16.283}, "sites": [["Ag", "6c", 0, 0, 0.1406], ["Nb", "6c", 0, 0, 0.3496], ["O", "18f", 0.0105, 0.3961, 0.9315]], "relaxed_in": "r²SCAN", "starting_structure": "a calculated one from the Open Quantum Materials Database"}, "values": {"refractive_index_at_long_wavelengths": 2.21, "electronic_permittivity": 4.87, "refractive_index_at_589_nm": 2.28, "refractive_index_at_589_nm_by_polarisation": {"across c": 2.32, "along c": 2.21}, "birefringence_at_long_wavelengths": 0.108, "birefringence_at_589_nm": 0.112, "abbe_number": 21, "onset_of_direct_absorption_at_1_per_μm_eV": 4.04, "onset_above_band_gap_eV": 0.14, "onset_of_direct_absorption_at_10_per_μm_eV": 4.33, "direct_absorption_at_589_nm_per_μm": 0, "efficiency_of_an_ideal_solar_cell_0.5_μm_thick_by_direct_absorption_percent": 0.0}, "ground_state": {"method": "r²SCAN", "program": "dft", "energy_above_hull_meV_per_atom": 11, "magnetic_order": "none"}, "notes_on_the_results": {"notes": ["Every transition is moved up by 1.22 eV, which makes the least direct gap 3.97 eV, as in HSE06. The band gap in HSE06 is 3.90 eV, and without phonons nothing is absorbed between the two.", "The transition across r²SCAN's least direct gap, at Γ, is weak: its Kane energy 2|p|²/m is 0.09 eV, as a mean over polarisations (0.13 across c and 0.00 along c). That is summed over the 2 transitions within about 0.03 eV of the lowest. The first transition at that point whose mean Kane energy is 1 eV or more lies 1.38 eV higher.", "Some polarisation reaches 1 per μm at 4.00 eV, and at 4.12 eV all of them do, a spread of 0.12 eV. By axis, it is first reached at 4.00 eV across c and 4.12 eV along c.", "Up to 11 eV, the mean ε₂, smoothed by 0.1 eV, has peaks of 5.1 at 4.8 eV, 5.8 at 5.4 eV and 5.3 at 7.3 eV.", "The remaining notes are on the crystal's structure and ground state.", "The crystal lies 11 meV per atom above another structure of this formula, one built by analogy in space group C2/m."]}, "run_times": {"this_property": ["HSE06 single point with band energies (10 atoms, 81 k-points, bands at 5 k-points): 17 s on 16 vCPUs (AMD EPYC).", "r²SCAN single point with independent-particle optics (10 atoms, 128 k-points, 90 bands, k·p interpolation between the k-points): 37 s on 4 vCPUs (AMD EPYC).", "r²SCAN single point with independent-particle optics (10 atoms, 128 k-points, 1 k-point for the optics, 27 empty bands): 10 s on 4 vCPUs (AMD EPYC).", "Together these used 7.7 vCPU-minutes."]}}